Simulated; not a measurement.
{"formula": "CuCl2·2H2O", "space_group": "Pmna", "property": "relaxed structure and formation energy", "method": {"name": "r²SCAN+rVV10", "program": "dft", "known_error": "On molecular and organic crystals with hydrogen in our tests, none with a Hubbard U, it put 14 formation energies 0.1 eV per atom below their measured enthalpies, and made volumes 5% too small, on average. Its competing phases and elements may have used any of our builds. Put on one zero, their energies agreed within 0.13 meV per atom in nine of ten, but about one magnetic run in fifty ended in another state."}, "notes": ["The hull is built from a list of measured and predicted phases of these elements, in the same method. Most of those were relaxed by a learned potential and then loosely by DFT, which in a few left the potential's cell as it was.", "In our tests the cohesive energies of 22 transition metals missed by 0.4 eV per atom on average, and a compound carries its elements' errors in proportion.", "The formation energy leaves out zero-point energy, which matters with so much hydrogen.", "The formation energy is relative to fcc Cu, O₂ molecules, H₂ molecules and Cl₂ molecules.", "Our list of phases has no other structure of this formula, so none was compared.", "Its gap is called direct or indirect in the zone of the magnetic cell, which is twice as large as the crystal's primitive cell and folds its bands.", "Without a U, the gap in r²SCAN+rVV10 of a compound with moments on an open d shell can be several times too narrow.", "r²SCAN+rVV10 can choose the wrong magnetic order, or give one to a crystal that really has none."], "values": {"formation_energy_eV_per_atom": -0.981, "energy_above_hull_meV_per_atom": 0, "cohesive_energy_eV_per_atom": 3.4, "band_gap_eV": 1.5, "gap_is_direct": true, "least_direct_gap_eV": 1.5, "density_g_per_cm3": 2.65, "volume_Å3_per_atom": 11.87, "magnetic_order": "antiferromagnetic", "kind_of_order_is_decided_in_this_method": true, "net_moment_μB_per_formula_unit": 0.0, "dimensions_of_bonding": 1, "is_polar": false, "nearest_neighbours_Å": {"O–H": 0.98, "Cu–O": 1.92, "H–Cl": 2.15}, "neighbours": {"Cu": "2 O at 1.92 Å (180° apart) and 4 Cl (2 at 2.29 and 2 at 2.88 Å) [CuO₂Cl₄ octahedron, uneven bonds]", "O": "2 H at 0.98 Å (109° apart) and 1 Cu at 1.92 Å", "H": "1 O at 0.98 Å, facing 1 Cl at 2.15 Å (O–H···Cl 171°)", "Cl": "2 H at 2.15 Å (bonded to other atoms) and 2 Cu at 2.29 and 2.88 Å (Cu–Cl–Cu 91°)"}, "shortest_distances_of_other_pairs_Å": {"Cu–Cu": 3.7}, "lowest_mixture_of_other_formulas": [{"formula": "H2O", "space_group": "R-3", "share_of_atoms": 0.667, "formation_energy_eV_per_atom": -1.067, "structure_is_from": "the Materials Project"}, {"formula": "CuCl2", "space_group": "C2/m", "share_of_atoms": 0.333, "formation_energy_eV_per_atom": -0.804, "structure_is_from": "the Materials Project"}], "energy_above_that_mixture_meV_per_atom": -1}, "measured": ["Measured at an unlisted temperature: a = 8.089 Å, b = 3.746 Å and c = 7.414 Å (Brownstein et al., Zeitschrift für Kristallographie, 1989; COD 9011489). The relaxed volume is 4.9% smaller. In the measured cell, the relaxed fractional coordinates put every atom but H within 0.06 Å of its measured place, and every H within 0.43 Å. A measured place of H is often rough, above all where it was found with X-rays, which hardly see H and put it too near the atom that it is bonded to.", "The measured magnetic order is antiferromagnetic, by magnetic susceptibility, on a powder, at low temperature (Schmitt et al., arXiv:0905.4038, 2009).", "The measured Néel temperature is 4.3 K, by magnetic susceptibility, on a powder (Schmitt et al., arXiv:0905.4038, 2009).", "The measured Weiss temperature is −5.3 K, from the magnetic susceptibility, on a powder (Schmitt et al., arXiv:0905.4038, 2009).", "A real order can be non-collinear, or repeat over a longer distance than any of the few arrangements that are calculated.", "Measured: density 2.516 g/cm³ (eriochalcite, X-ray).", "Measured: density 2.48 g/cm³ (single crystal, X-ray density, X-ray diffraction).", "Measured: density 2.47 g/cm³ (eriochalcite, artificial crystals).", "Measured: formation enthalpy -808 kJ/mol for CuCl2(H2O)2 (298 K).", "Measured: formation enthalpy -196.3 kcal/mol for CuCl2(H2O)2 (298.15 K).", "Measured: formation enthalpy -0.9458 eV/atom (298 K, quoted from the National Bureau of Standards tables).", "Measured: volume 12.30 Å³/atom (100 K, diffraction).", "Measured: volume 12.57 Å³/atom (diffraction)."], "structure": {"cell": {"a": 7.978, "b": 3.699, "c": 7.24}, "sites": [["Cu", "2a", 0, 0, 0], ["O", "4e", 0.241, 0, 0], ["H", "8i", 0.1883, 0.1388, 0.4156], ["Cl", "4h", 0, 0.3888, 0.2458]], "relaxed_in": "r²SCAN+rVV10", "before_relaxation": {"source": "a measured one from the Crystallography Open Database", "space_group": "Pmna", "cell": {"a": 8.089, "b": 3.746, "c": 7.414}, "sites": [["Cu", "2a", 0, 0, 0], ["O", "4e", 0.2402, 0, 0], ["H", "8i", 0.225, 0.064, 0.401], ["Cl", "4h", 0, 0.3798, 0.24]]}}, "notes_on_the_results": {"notes": ["DFT reaches this structure both by itself and after a learned potential has taken the relaxation's first steps. No distortion of lower symmetry was looked for, except any that an order of spins or orbitals brings, so the crystal may be unstable against one.", "Through its 2 O and 4 Cl, Cu shares edges with 2 Cu.", "The strongest bonds, judged by their lengths, form chains, and the shortest contact between those is H–Cl at 2.15 Å. Between atoms other than H it is O–Cl at 3.12 Å."]}, "run_times": {"relaxation_and_ground_state": ["The learned potential PET-MAD, first guess at the structure, which DFT may not use (18 atoms): 28 s on 4 vCPUs (AMD EPYC).", "r²SCAN+rVV10 single point, 7 runs (18 atoms): from 8 s (36 k-points, light settings) to 12 s (32 k-points, spin-polarised, light settings) on 4 vCPUs (AMD EPYC), summing to 75 s.", "r²SCAN+rVV10 single point, 6 runs (36 atoms, spin-polarised, light settings): from 6 s to 11 s (both of those: 16 k-points) on 16 vCPUs (AMD EPYC), summing to 49 s.", "r²SCAN+rVV10 relaxation, 5 runs (spin-polarised): from 12 s (18 atoms, 200 k-points, 2 steps) to 17 s (36 atoms, 96 k-points, 2 steps) on 16 vCPUs (AMD EPYC), summing to 67 s.", "r²SCAN+rVV10 single point with band energies, 2 runs (36 atoms, 96 k-points, spin-polarised): 17 s (bands at 11 k-points) and 22 s (bands at 35 k-points) on 16 vCPUs (AMD EPYC).", "Together these used 48 vCPU-minutes."]}}